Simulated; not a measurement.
{"formula": "Ag2ZrF6", "space_group": "P2_1/c", "property": "Bader charges", "method": {"name": "r²SCAN, with Bader's analysis of the density", "program": "our DFT code", "known_error": "In our tests on over 100 crystals, our DFT code's and VASP's mean charges of an element differed by 0.01 e in the median, and by about 0.3 e at most, in perchlorates, where our DFT code's match a calculation with all the electrons."}, "notes": ["A Bader charge is not an oxidation state: in a salt it's usually smaller, and in an alloy it also counts how the atoms share the space.", "Our own script averages the atoms' charges, and gives any maximum of the density on a bond between two like atoms of a non-metal or metalloid to those atoms.", "The remaining notes are on the crystal's structure and ground state.", "r²SCAN puts Cu's and Ag's filled d levels too high, so such a compound's gap is typically 1 to 2 eV too narrow, and can close."], "caution": "The crystal's structure or ground state is in some doubt; see the notes after the results.", "values": {"mean_charges_e": {"Ag": 0.82, "Zr": 2.87, "F": -0.75}, "mean_basin_volumes_Å3": {"Ag": 20.4, "Zr": 9.8, "F": 15.5}}, "structure": {"cell": {"a": 5.923, "b": 6.027, "c": 9.687, "beta": 118.16}, "sites": [["Ag", "4e", 0.3236, 0.0721, 0.7697], ["Zr", "2a", 0, 0, 0], ["F", "4e", 0.0371, 0.106, 0.2069], ["F", "4e", 0.2445, 0.7531, 0.6079], ["F", "4e", 0.3136, 0.1794, 0.0401]], "relaxed_in": "r²SCAN", "starting_structure": "a calculated one from the Alexandria database"}, "ground_state": {"method": "r²SCAN", "program": "our DFT code", "energy_above_hull_meV_per_atom": 80, "magnetic_order": "none"}, "notes_on_the_results": {"notes": ["The basins leave out 6% of the cell, where the density is under 0.001 electrons per bohr³.", "The remaining notes are on the crystal's structure and ground state.", "The crystal lies 80 meV per atom above another structure of this formula, one built by analogy with a form of K₂ZrF₆, in space group C2/c."]}, "run_times": {"this_property": ["Our DFT code, r²SCAN single point with Bader charges (18 atoms, 120 k-points): 11 s on 16 vCPUs (Intel Xeon)."]}}